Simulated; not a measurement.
{"formula": "C4H7N2O3PZn", "space_group": "P2_12_12_1", "property": "Bader charges", "method": {"name": "r²SCAN+rVV10, with Bader's analysis of the density", "program": "our DFT code", "known_error": "In our tests on over 100 crystals, our DFT code's and VASP's mean charges of an element differed by 0.01 e in the median, and by about 0.3 e at most, in perchlorates, where our DFT code's match a calculation with all the electrons."}, "notes": ["Sites are numbered by element in the order of the structure's list, and are given only where an element's atoms differ by 0.05 e or more.", "A Bader charge is not an oxidation state: in a salt it's usually smaller, and in an alloy it also counts how the atoms share the space.", "Our own script averages the atoms' charges, and gives any maximum of the density on a bond between two like atoms of a non-metal or metalloid to those atoms.", "The remaining notes are on the crystal's structure and ground state.", "The gap in r²SCAN+rVV10 is typically 20 to 30% too narrow, by our tests."], "structure": {"cell": {"a": 5.16, "b": 9.601, "c": 14.246}, "sites": [["Zn", "4a", 0.0404, 0.1113, 0.0781], ["C", "4a", 0.0056, 0.8148, 0.147], ["C", "4a", 0.0435, 0.5602, 0.1783], ["C", "4a", 0.1346, 0.1462, 0.5734], ["C", "4a", 0.1396, 0.285, 0.5946], ["P", "4a", 0.0361, 0.2283, 0.8694], ["O", "4a", 0.0919, 0.1176, 0.9435], ["O", "4a", 0.1834, 0.3645, 0.8849], ["O", "4a", 0.252, 0.7557, 0.6466], ["N", "4a", 0.131, 0.6928, 0.1411], ["N", "4a", 0.1425, 0.9152, 0.1064], ["H", "4a", -0.013, 0.0852, 0.5392], ["H", "4a", 0.0193, 0.4846, 0.122], ["H", "4a", 0.007, 0.3696, 0.5811], ["H", "4a", 0.1399, 0.0765, 0.2856], ["H", "4a", 0.1246, 0.1688, 0.7849], ["H", "4a", 0.1791, 0.326, 0.3186], ["H", "4a", 0.1867, 0.5223, 0.2283]], "relaxed_in": "r²SCAN+rVV10", "starting_structure": "a measured one from the Crystallography Open Database"}, "values": {"mean_charges_e": {"Zn": 1.37, "C": 0.54, "P": 3.67, "O": -1.52, "N": -1.35, "H": 0.01}, "charges_of_unlike_sites_e": {"C1": 1.08, "C2": 0.32, "C3": 0.43, "C4": 0.34, "H1": 0.12, "H2": 0.1, "H3": 0.15, "H4": 0.07, "H5": -0.6, "H6": 0.15, "H7": 0.07}, "mean_basin_volumes_Å3": {"Zn": 11.0, "C": 9.6, "P": 3.7, "O": 17.6, "N": 12.2, "H": 6.5}}, "ground_state": {"method": "r²SCAN+rVV10", "program": "our DFT code", "energy_above_hull_meV_per_atom": 167, "magnetic_order": "none"}, "run_times": {"this_property": ["Our DFT code, r²SCAN+rVV10 single point with Bader charges (72 atoms, 60 k-points): 63 s on 16 vCPUs (AMD EPYC)."]}}